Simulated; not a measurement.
{"step": "HCO* → CH* + O*", "face": "θ-CuAl₂(101)", "about": "Part of a network of reactions for the thermal atomic layer deposition of CuAl2 on itself. The slab was cut from the crystal at rev-vdW-DF2's lattice (a = 6.044, c = 4.870 Å), and is 6.3 Å thick, with its lowest 42% of atoms held and Al and Cu outermost. In rev-vdW-DF2 its surface energy is 20% above that of the lowest face that was tried, (001), at chemical potentials midway between those of the film's equilibria with its two neighbouring solids. In rev-vdW-DF2's tests of this slab with Cl, CO and an adatom, a finer k-mesh than the energies' moved an energy of adsorption by up to 0.03 eV (2.5%), a wider cell (where the site was the same) by 0.01 eV (1.1%), and more held layers by 0.11 eV (10.4%), where the percentages are of those energies' mean size. By rev-vdW-DF2's static energies this ending would take up more Al even at the film's Al-poor limit, so a lone fragment here binds to a face that would probably be partly covered. The film is taken to be this form of the crystal, though it may grow in another, or be amorphous.", "method": "Plane-wave PAW DFT in our DFT code. rev-vdW-DF2 made the structures and vibrations, from starts that learned potentials proposed, and r²SCAN+rVV10, optB88-vdW and RPBE are single points on those structures. optB88-vdW is close kin to rev-vdW-DF2, so their agreement shows little, and RPBE has no dispersion, so it binds large fragments too weakly. A star marks what is adsorbed. Each fragment is alone in its cell on a clean face, where a film that grows is crowded and rough. Energies are electronic, with no zero-point energy unless they say so. The slab is Al48Cu24, with its lowest 30 atoms held, in a cell of 1.41 nm² by 22.5 Å, with a dipole correction. Its k-mesh is 2×2 shifted for structures and 3×3 shifted for energies, which are extrapolated from a Gaussian smearing of 0.2 eV. Each energy had a search for lower electronic states. rev-vdW-DF2's also tested for a magnet, and the other methods have spin only where it found one. Wavenumbers are with the slab held still, so by the reduced mass the stretch of a bond to one of its atoms is too low, by up to about half where that atom is much the lighter. Reactants and products are each at their lowest found, and apart, from runs that aren't among those timed here. Atoms count as bonded within 1.22 times the sum of their covalent radii plus 0.1 Å, and hollows of different stacking aren't told apart.", "search": "The learned potential PET-MAD began 18 scans and 40 guesses with the bonds half made, and refined the lowest, which it also tried at 24 other places. Another learned potential climbed from 32 copies of the lowest tops. DFT tried 2 of the lowest paths, and a lower one may exist. Moves between sites and conformers are taken to be faster than the step. One calculator jumped between all these structures, which is the likely cause of any warning on its trajectory's energy.", "known_errors": ["Against 15 barriers of small molecules on Ru, Rh, Ir and NiAl, derived from measurements (three are those of functionals that match molecular beams, one of them RPBE), the mean absolute error was 0.41 eV (46% of the mean size) in rev-vdW-DF2, 0.50 (55%) in r²SCAN+rVV10, 0.35 (39%) in optB88-vdW and 0.16 (18%) in RPBE. On average rev-vdW-DF2 put the 7 from the gas 0.56 eV (77%) too low, the 5 splittings on the surface 0.29 eV (31%) too low and the 3 recombinations 0.28 eV (22%) too high. In rev-vdW-DF2, 29 differences between them of over 0.2 eV (0.87 on average) were 58% off, and 86% had the right sign. So rev-vdW-DF2 missed our pass mark (0.2 eV and 25%, with differences under 50% off and 85% right in sign). RPBE met it. Trends between faces are barely tested. No measured case had a halogen, a precursor or a large ligand, or was on Mo or a silicide.", "A random 162 steps were searched again on PET-MAD alone, about three times as hard and from another seed. In rev-vdW-DF2 its top was over 0.1 eV lower (about 14% of a typical barrier) in 24, and that much higher in 11. Only 10 of the lower ones were converged saddles that lead to the products, and those were at most 0.5 eV lower.", "As a test of the program alone, VASP made r²SCAN+rVV10 single points on the same structures for 1099 steps of smaller fragments without spin. Its barriers differed from our DFT code's by a mean 0.004 eV (0.6% of their mean size), and by at most 0.03."], "outcome": "The top is a saddle that was converged on DFT's forces, with a negative curvature along its mode. DFT relaxations from its two sides gave the structures before and after it. Those could stop at 0.05 eV/Å, so either may be a shelf and no true minimum.", "top_above_the_reactants_eV": {"rev-vdW-DF2": 0.13, "r²SCAN+rVV10": 0.13, "optB88-vdW": 0.07, "RPBE": 0.27, "range": "0.20 eV, 133% of their mean size (0.06 eV without RPBE)"}, "reaction_energy_eV": {"rev-vdW-DF2": -1.54, "r²SCAN+rVV10": -1.55, "optB88-vdW": -1.66, "RPBE": -1.34, "range": "0.32 eV, 21% of their mean size (0.12 eV without RPBE)", "signs": "agree"}, "rates": {"about": "By transition-state theory, at kT/h over the highest in free energy of the top and the two sides, with no tunnelling, diffusion or count of equivalent paths. Where two fragments meet, a constant is per site, and is to be multiplied by both coverages. The adsorbate's atoms vibrate harmonically on a rigid slab, with imaginary modes and those under 50 cm⁻¹ raised to that, which understates the entropy of what is loosely bound.", "°C": [200, 300, 400], "forward": {"rev-vdW-DF2_zero_point_change_to_the_top_eV": -0.06, "rev-vdW-DF2_prefactor_over_the_top_at_300_°C_per_s": "1.0e+13", "log10_rate_constant_per_s": {"rev-vdW-DF2": [12.2, 12.4, 12.5], "r²SCAN+rVV10": [12.2, 12.4, 12.5], "optB88-vdW": [12.8, 12.9, 13.0], "RPBE": [10.7, 11.2, 11.5], "range": [2.1, 1.7, 1.5], "range_without_RPBE": [0.6, 0.5, 0.5]}}, "backward": {"rev-vdW-DF2_zero_point_change_to_the_top_eV": -0.03, "rev-vdW-DF2_prefactor_over_the_top_at_300_°C_per_s": "9.9e+12", "log10_rate_constant_per_s": {"rev-vdW-DF2": [-4.5, -1.4, 0.8], "r²SCAN+rVV10": [-4.7, -1.5, 0.7], "optB88-vdW": [-5.2, -2.0, 0.3], "RPBE": [-3.9, -0.9, 1.2], "range": [1.3, 1.1, 0.9], "range_without_RPBE": [0.7, 0.6, 0.5]}}}, "in_rev-vdW-DF2": {"apart": {"HCO*": "C to 2 Al and 1 Cu; O to 2 Al", "CH*": "C to 3 Al and 1 Cu", "O*": "O to 3 Al"}, "along_the_path": {"before": {"eV_against_the_top_on_the_structures_mesh": -0.13, "parting_C1–O3_Å": 1.54, "bonded": "C to 2 Al and 1 Cu; O to 3 Al"}, "top": {"eV_against_the_top_on_the_structures_mesh": 0.0, "parting_C1–O3_Å": 1.88, "bonded": "C to 2 Al and 1 Cu; O to 3 Al"}, "after": {"eV_against_the_top_on_the_structures_mesh": -1.14, "parting_C1–O3_Å": 2.86, "bonded": "C to 2 Al and 1 Cu; O to 3 Al"}}, "at_the_top": {"bonds_to_the_slab_Å": {"C1–Al(s)": [1.99, 2.13], "C1–Cu(s)": [2.04], "O3–Al(s)": [1.86, 1.86, 2.0]}, "own_bonds_Å": {"C1–H2": 1.1}, "bader_charge_e": -2.55, "bader_charges_e": {"C1": -1.05, "H2": 0.06, "O3": -1.56}, "work_function_eV": {"clean": 4.6, "with_it": 4.49}, "d_band_centre_of_the_bonded_atoms_when_clean_eV": -3.3, "largest_move_of_a_slab_atom_Å": 0.53, "wavenumbers_cm-1": "373i 249 313 429 477 504 694 929 2998", "structure_Å": "C1 0.00 0.00 0.64; H2 0.43 0.20 1.63; O3 1.37 0.75 -0.40; Al(s) -0.10 1.89 -0.35; Cu(s) -1.82 0.08 -0.27; Al(s) -0.16 -1.87 -0.03; Al(s) 2.25 -0.02 -1.84; Al(s) 2.79 2.10 0.03"}}, "notes_on_the_results": {"doubts": ["HCO* moves an atom of the slab by 0.89 Å, so it doesn't simply lie on the face as that was cut."]}, "run_times": ["a search for a fragment's poses with the learned potential PET-MAD (75 atoms): 142 s on 16 vCPUs (AMD EPYC).", "a search for a step's saddles with the learned potential PET-MAD (75 atoms): 356 s on 16 vCPUs (AMD EPYC).", "rev-vdW-DF2 search for a saddle and its ends in our DFT code, with the learned potential PET-MAD choosing the steps (75 atoms): 415 s on 16 vCPUs (AMD EPYC).", "rev-vdW-DF2 relaxation of a slab in our DFT code (72 atoms): 53 s on 16 vCPUs (Intel Xeon).", "rev-vdW-DF2 single point on a slab in our DFT code, with a search for lower electronic states, 3 runs (72 to 75 atoms): 18 to 276 s each on 16 vCPUs (AMD EPYC, Intel Xeon).", "r²SCAN+rVV10 single point on a slab in our DFT code, with a search for lower electronic states, 2 runs (72 to 75 atoms): 152 to 232 s each on 16 vCPUs (Intel Xeon).", "optB88-vdW single point on a slab in our DFT code, with a search for lower electronic states, 2 runs (72 to 75 atoms): 28 to 58 s each on 16 vCPUs (AMD EPYC).", "RPBE single point on a slab in our DFT code, with a search for lower electronic states, 2 runs (72 to 75 atoms): 21 to 76 s each on 16 vCPUs (AMD EPYC, Intel Xeon).", "searches for saddles and their ends with a learned potential, and not DFT (75 atoms): 37 s on one shared H100.", "rev-vdW-DF2 force constants of an adsorbate by finite differences in our DFT code (75 atoms): 607 s on 16 vCPUs (Intel Xeon)."]}